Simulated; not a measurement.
{"formula": "VW4Cr5", "space_group": "P4/mmm", "property": "Bader charges", "method": {"name": "r²SCAN, with Bader's analysis of the density", "program": "our DFT code", "known_error": "In our tests on over 100 crystals, our DFT code's and VASP's mean charges of an element differed by 0.01 e in the median, and by about 0.3 e at most, in perchlorates, where our DFT code's match a calculation with all the electrons."}, "notes": ["Sites are numbered by element in the order of the structure's list, and are given only where an element's atoms differ by 0.05 e or more.", "A Bader charge is not an oxidation state: in a salt it's usually smaller, and in an alloy it also counts how the atoms share the space.", "Our own script averages the atoms' charges, and gives any maximum of the density on a bond between two like atoms of a non-metal or metalloid to those atoms.", "Electrons between the atoms, as in an electride, count as an atom's unless the density has a maximum there.", "The values leave out spin–orbit coupling.", "The remaining notes are on the crystal's structure and ground state.", "r²SCAN puts the magnetic metals Cr, Fe and Co too low in energy beside many of their compounds, so one that has been made can seem unstable, most of all where that element is among its competing phases.", "r²SCAN can give a metal moments that are too large, or that the real one lacks, and can choose the wrong order."], "values": {"mean_charges_e": {"V": 0.6, "W": -0.3, "Cr": 0.12}, "charges_of_unlike_sites_e": {"W1": -0.35, "W2": -0.25, "Cr1": 0.24, "Cr2": -0.06, "Cr3": 0.24}, "mean_basin_volumes_Å3": {"V": 11.2, "W": 16.7, "Cr": 11.3}}, "structure": {"cell": {"a": 3.001, "c": 14.973}, "sites": [["V", "1a", 0, 0, 0], ["W", "2g", 0, 0, 0.1977], ["W", "2g", 0, 0, 0.3993], ["Cr", "1d", 0.5, 0.5, 0.5], ["Cr", "2h", 0.5, 0.5, 0.0972], ["Cr", "2h", 0.5, 0.5, 0.2986]], "relaxed_in": "r²SCAN", "starting_structure": "a calculated one from the Alexandria database"}, "ground_state": {"method": "r²SCAN", "program": "our DFT code", "energy_above_hull_meV_per_atom": 147, "magnetic_order": "ferrimagnetic"}, "run_times": {"this_property": ["Our DFT code, r²SCAN single point with Bader charges (10 atoms, 676 k-points, spin-polarised): 2.1 min on 4 vCPUs (AMD EPYC)."]}}